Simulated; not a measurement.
{"formula": "VSb(PO4)2", "space_group": "P2_1/m", "property": "altermagnetism and spin splitting", "method": {"name": "r²SCAN+U (U = 1 eV on V)", "program": "dft", "known_error": "Its classing of a given order agreed with a second analysis for all 137 antiferromagnets in our tests, so it is as sure as the calculated order and structure."}, "notes": ["These values belong to the calculated collinear order, which may well not be the real one, and another order would have others.", "The values leave out spin–orbit coupling.", "The remaining notes are on the crystal's structure and ground state.", "In our tests on oxides, the gap in r²SCAN with a U missed measured ones by 0.5 eV on average, and was about as often too wide as too narrow.", "r²SCAN+U can choose the wrong magnetic order, or give one to a crystal that really has none."], "structure": {"cell": {"a": 4.904, "b": 5.867, "c": 11.098, "beta": 102.43}, "sites": [["V", "2e", 0.0508, 0.25, 0.3063], ["Sb", "2e", 0.4999, 0.25, 0.7821], ["P", "2e", 0.5435, 0.25, 0.1244], ["P", "2e", 0.8989, 0.25, 0.5759], ["O", "2e", 0.2198, 0.25, 0.6199], ["O", "2e", 0.2688, 0.25, 0.1653], ["O", "2e", 0.5213, 0.25, 0.9886], ["O", "2e", 0.8221, 0.25, 0.4373], ["O", "4f", 0.2217, 0.5394, 0.3672], ["O", "4f", 0.2643, 0.5489, 0.8085]], "relaxed_in": "r²SCAN+U (U = 1 eV on V)", "starting_structure": "a calculated one from the Materials Project"}, "values": {"is_altermagnet": false, "largest_spin_moment_within_a_sphere_μB": 1.55}, "ground_state": {"method": "r²SCAN+U", "program": "dft", "energy_above_hull_meV_per_atom": 79, "magnetic_order": "antiferromagnetic"}, "notes_on_the_results": {"notes": ["In the calculated order, spins are parallel out to 4.90 Å, and opposed in all of the V–V pairs at 5.32 Å and in none at 5.87 Å. The real crystal's pattern can be another.", "It isn't an altermagnet, since an inversion takes one spin's atoms to the other's, which makes the two spins' bands the same at every k-point. None of the orders that were searched is one."]}}